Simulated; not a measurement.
{"formula": "Rb2CoPdCl6", "space_group": "R-3m", "property": "Bader charges", "method": {"name": "r²SCAN+U (U = 2.3 eV on Co), with Bader's analysis of the density", "program": "our DFT code", "known_error": "In our tests on over 100 crystals, our DFT code's and VASP's mean charges of an element differed by 0.01 e in the median, and by about 0.3 e at most, in perchlorates, where our DFT code's match a calculation with all the electrons."}, "notes": ["A Bader charge is not an oxidation state: in a salt it's usually smaller, and in an alloy it also counts how the atoms share the space.", "Our own script averages the atoms' charges, and gives any maximum of the density on a bond between two like atoms of a non-metal or metalloid to those atoms.", "The remaining notes are on the crystal's structure and ground state.", "r²SCAN+U can choose the wrong magnetic order, or give one to a crystal that really has none.", "With a U, an order of the d orbitals can distort a crystal far more than it really does."], "caution": "The crystal's structure or ground state is in some doubt; see the notes after the results.", "values": {"mean_charges_e": {"Rb": 0.88, "Co": 1.27, "Pd": 0.89, "Cl": -0.65}, "mean_basin_volumes_Å3": {"Rb": 26.7, "Co": 10.5, "Pd": 15.5, "Cl": 27.6}}, "structure": {"cell": {"a": 7.03, "c": 17.151}, "sites": [["Rb", "6c", 0, 0, 0.2498], ["Co", "3a", 0, 0, 0], ["Pd", "3b", 0, 0, 0.5], ["Cl", "18h", 0.1644, 0.8356, 0.0815]], "relaxed_in": "r²SCAN+U (U = 2.3 eV on Co)", "starting_structure": "a calculated one from the Open Quantum Materials Database"}, "ground_state": {"method": "r²SCAN+U", "program": "our DFT code", "energy_above_hull_meV_per_atom": 46, "magnetic_order": "ferrimagnetic"}, "notes_on_the_results": {"notes": ["The remaining notes are on the crystal's structure and ground state.", "The crystal's structure is within 0.1 Å of space group Fm-3m.", "The crystal's relaxation began in space group Fm-3m with 10 atoms in the primitive cell, and didn't keep that symmetry.", "The crystal has moments on Pd, which has no U, and in our tests on such compounds the gap in r²SCAN+U was typically a third of HSE06's."]}, "run_times": {"this_property": ["Our DFT code, r²SCAN+U single point with Bader charges (10 atoms, 196 k-points, spin-polarised): 76 s on 4 vCPUs (Intel Xeon)."]}}